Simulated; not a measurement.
{"formula": "Sr2LaRuO6", "space_group": "C2/m", "property": "band gap", "method": {"name": "HSE06, without phonons or spin–orbit coupling", "program": "dft", "known_error": "In our one test on a magnet of a 4d or 5d metal HSE06's gap was about 2 eV wider than the measured one, and in 44 magnetic insulators of 3d metals it missed by 0.7 eV on average."}, "notes": ["Whether the gap is direct is judged in the zone of the magnetic cell, which is twice as large as the crystal's primitive cell and folds its bands.", "Excitations within a partly filled d shell can absorb light far below this gap.", "The remaining notes are on the crystal's structure and ground state.", "r²SCAN can choose the wrong magnetic order, or give one to a crystal that really has none."], "caution": "The crystal's structure or ground state is in some doubt; see the notes after the results.", "structure": {"cell": {"a": 10.075, "b": 5.885, "c": 5.99, "beta": 123.88}, "sites": [["Sr", "4i", 0.2434, 0, 0.7245], ["La", "2a", 0, 0, 0], ["Ru", "2d", 0, 0.5, 0.5], ["O", "4i", 0.2786, 0, 0.1803], ["O", "8j", 0.0572, 0.2672, 0.3345]], "relaxed_in": "r²SCAN", "starting_structure": "a guess, made by putting other elements into a structure that a learned potential had relaxed, and scaling its cell"}, "values": {"band_gap_eV": 2.53, "gap_type": "indirect", "least_direct_gap_eV": 2.65}, "ground_state": {"method": "r²SCAN", "program": "dft", "energy_above_hull_meV_per_atom": 36, "band_gap_eV": 1.24, "magnetic_order": "antiferromagnetic"}, "notes_on_the_results": {"notes": ["The remaining notes are on the crystal's structure and ground state.", "Another structure of this formula, one built by analogy with a form of Sr₂GdRuO₆, in space group P2_1/c, lies 11 meV per atom below the crystal.", "The ground state leaves out spin–orbit coupling, which is strong on Ru, and can change or remove the moments, and with them the order and any gap."]}, "run_times": {"this_property": ["HSE06 single point with band energies (20 atoms, 24 k-points, bands at 6 k-points, spin-polarised): 36 s on 16 vCPUs (AMD EPYC)."]}}